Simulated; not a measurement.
{"formula": "CmSi3N5", "space_group": "P2_12_12_1", "property": "relaxed structure and formation energy", "method": {"name": "r²SCAN", "program": "dft", "known_error": "On compounds of Pa to Cm in our tests, with or without rVV10, it missed over 50 measured formation enthalpies by 0.07 to 0.08 eV per atom and 147 volumes by 2.2% on average."}, "notes": ["DFT took every step of the relaxation. No distortion of lower symmetry was looked for, except any that an order of spins or orbitals brings, so the crystal may be unstable against one.", "The values with spin–orbit coupling rest on a further run, with no atom moved and the spins started along c. All the others leave it out. With Pa to Cm we haven't tested the coupling's effect on the formation energy against measurement, and it can differ much between functionals and between programs.", "The hull is built from a list of measured and predicted phases of these elements, in the same method. Most of those were relaxed by a learned potential and then loosely by DFT, which in a few left the potential's cell as it was.", "In our tests the cohesive energies of Th to Cm missed by up to 1 eV per atom.", "The density takes Cm's mass number as 247.", "A label such as Si1 counts that element's sites, in the structure's order.", "Our list of phases has no other structure of this formula, so none was compared.", "Nearly all the compounds of Cm from which the hull is built are copies of like elements' compounds, so a missing competing phase is likelier than usual.", "Curium has no stable isotope, so this crystal is radioactive.", "The gap in r²SCAN is typically 20 to 30% too narrow, by our tests.", "With spin–orbit coupling a gap in r²SCAN is usually too narrow, so it needn't be nearer the real one than the gap without.", "r²SCAN can choose the wrong magnetic order, or give one to a crystal that really has none."], "caution": "Some of these results are doubtful; see the notes after them.", "structure": {"cell": {"a": 4.759, "b": 7.798, "c": 11.202}, "sites": [["Cm", "4a", -0.0003, 0.058, 0.3268], ["Si", "4a", 0.0204, 0.6624, 0.8377], ["Si", "4a", 0.0125, 0.7929, 0.5829], ["Si", "4a", 0.0289, 0.966, 0.0406], ["N", "4a", 0.0552, 0.8432, 0.9186], ["N", "4a", 0.1742, 0.8874, 0.1688], ["N", "4a", 0.174, 0.7069, 0.7033], ["N", "4a", 0.191, 0.4807, 0.9047], ["N", "4a", 0.2123, 0.148, 0.987]], "relaxed_in": "r²SCAN", "before_relaxation": {"source": "a guess, made by putting other elements into another crystal's structure, with its cell estimated from like compounds, by learned potentials and a fit to DFT's volumes", "space_group": "P2_12_12_1", "cell": {"a": 4.765, "b": 7.773, "c": 11.214}, "sites": [["Cm", "4a", 0.0081, 0.056, 0.3332], ["Si", "4a", 0.0123, 0.6624, 0.838], ["Si", "4a", 0.0189, 0.7932, 0.5831], ["Si", "4a", 0.0195, 0.9662, 0.0426], ["N", "4a", 0.0469, 0.8421, 0.9209], ["N", "4a", 0.1669, 0.8892, 0.1709], ["N", "4a", 0.1706, 0.7068, 0.7053], ["N", "4a", 0.1803, 0.4822, 0.9074], ["N", "4a", 0.2021, 0.1486, 0.9892]]}}, "values": {"formation_energy_eV_per_atom": -1.397, "energy_above_hull_meV_per_atom": 14, "cohesive_energy_eV_per_atom": 6.03, "band_gap_eV": 3.34, "gap_is_direct": false, "least_direct_gap_eV": 3.36, "density_g_per_cm3": 6.41, "volume_Å3_per_atom": 11.55, "magnetic_order": "antiferromagnetic", "kind_of_order_is_decided_in_this_method": false, "net_moment_μB_per_formula_unit": 0.0, "formation_energy_with_spin_orbit_eV_per_atom": -1.388, "band_gap_with_spin_orbit_eV": 3.22, "dimensions_of_bonding": 3, "is_polar": false, "nearest_neighbours_Å": {"Si–N": 1.67, "Cm–N": 2.37}, "neighbours": {"Cm": "9 N at 2.37 to 3.20 Å and 1 Si at 3.16 Å [1 more N at 3.63 Å]", "Si1, Si2 and Si3": "4 N at 1.67 to 1.80 Å [SiN₄ tetrahedron, angles 98 to 121°]", "N1": "2 Si at 1.67 and 1.68 Å (156° apart) and 2 Cm at 2.48 and 2.94 Å", "N2": "2 Si at 1.69 and 1.71 Å (116° apart) and 2 Cm at 2.37 and 2.70 Å", "N3": "2 Si at 1.69 and 1.71 Å (126° apart) and 2 Cm at 2.60 and 2.77 Å", "N4": "3 Si (1 at 1.76, 1 at 1.77 and 1 at 1.80 Å) and 2 Cm at 3.00 and 3.20 Å", "N5": "3 Si (1 at 1.74, 1 at 1.76 and 1 at 1.77 Å) and 1 Cm at 2.77 Å"}, "shortest_distances_of_other_pairs_Å": {"Si–Si": 2.89}, "lowest_mixture_of_other_formulas": [{"formula": "Cm3Si6N11", "space_group": "P4bm", "share_of_atoms": 0.741, "formation_energy_eV_per_atom": -1.456, "structure_is_by_analogy": true}, {"formula": "Si3N4", "space_group": "P6_3/m", "share_of_atoms": 0.259, "formation_energy_eV_per_atom": -1.283, "structure_is_from": "the Materials Project"}], "energy_above_that_mixture_meV_per_atom": 14}, "notes_on_the_results": {"notes": ["The lowest orders that were compared lie within 1 meV per magnetic atom of each other, so in this method the crystal would order only below about 10 K, if at all, unless other pairs of spins couple more strongly.", "Through its 9 N, Cm shares edges with 2 Cm and 7 Si, and corners with 4 Cm and 7 Si. Through its 4 N, Si1 shares edges with 3 Cm, and corners with 2 Cm and 5 Si (Si–N–Si 112 to 156°). Through its 4 N, Si2 shares an edge with 1 Cm, and corners with 4 Cm and 7 Si (Si–N–Si 112 to 132°). Through its 4 N, Si3 shares edges with 3 Cm, and corners with 1 Cm and 6 Si (Si–N–Si 112 to 156°).", "The formation energy is relative to antiferromagnetic distorted double hcp Cm, diamond Si and N₂ molecules.", "The relaxed crystal is itself among the listed phases, one built by analogy with a form of CeSi₃N₅.", "The magnetic order is undecided, since the lowest states are too close to rank with confidence.", "The gap depends on the order: in r²SCAN and on the same k-points, another state, with a net moment of 3.5 μB per formula unit, has a gap that is 0.13 eV narrower.", "The band gap is indirect, from Γ to a point near k = (0.08, 0.42, 0). The least direct gap lies at Γ. Here k is in the reciprocal axes of the conventional cell."]}, "run_times": {"relaxation_and_ground_state": ["r²SCAN single point, 5 runs (36 atoms, spin-polarised): from 80 s (16 k-points, light settings) to 2.2 min (24 k-points, light settings) on 4 vCPUs (Intel Xeon), summing to 9.0 min.", "r²SCAN single point, 14 runs (spin-polarised): from 18 s (36 atoms, 16 k-points, light settings) to 3.7 min (36 atoms, 96 k-points) on 16 vCPUs, summing to 15 min.", "r²SCAN relaxation (36 atoms, 24 k-points, spin-polarised, 7 steps): 3.3 min on 16 vCPUs (Intel Xeon).", "r²SCAN single point with band energies, 4 runs (36 atoms, spin-polarised): from 59 s (16 k-points, bands at 18 k-points) to 4.5 min (96 k-points, bands at 82 k-points) on 16 vCPUs (Intel Xeon), summing to 9.8 min.", "r²SCAN+SOC single point with band energies, 2 runs (36 atoms, 16 k-points): 3.5 min (bands at 18 k-points) and 29 min (with a search for the band edges over many further k-points) on 16 vCPUs.", "Together these used 17 vCPU-hours."]}}